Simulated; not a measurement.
{"formula": "LiMn6P4", "space_group": "P-6m2", "property": "relaxed structure and formation energy", "method": {"name": "r²SCAN", "program": "dft", "known_error": "On magnetic metals in our tests, it missed measured formation enthalpies by 0.08 eV per atom and volumes by 2% on average. Its competing phases and elements may have used any of our builds. Put on one zero, their energies agreed within 0.13 meV per atom in nine of ten, but about one magnetic run in fifty ended in another state."}, "notes": ["A learned potential took the relaxation's first steps, and DFT finished it. No distortion of lower symmetry was looked for, except any that an order of spins or orbitals brings, so the crystal may be unstable against one.", "The hull is built from a list of measured and predicted phases of these elements, in the same method. Most of those were relaxed by a learned potential and then loosely by DFT, which in a few left the potential's cell as it was.", "In our tests the cohesive energies of 22 transition metals missed by 0.4 eV per atom on average, and a compound carries its elements' errors in proportion.", "The states at the Fermi level are averaged over about 0.1 eV.", "A label such as Mn1 counts that element's sites, in the structure's order.", "The formation energy is relative to bcc Li, antiferromagnetic δ-Mn (lower in r²SCAN than its usual form) and black P (measured enthalpies usually start from red P or else from white P, which lies higher).", "Our list of phases has no other structure of this formula, so none was compared.", "r²SCAN can give a metal moments that are too large, or that the real one lacks, and can choose the wrong order."], "caution": "Some of these results are doubtful; see the notes after them.", "structure": {"cell": {"a": 6.924, "c": 3.336}, "sites": [["Li", "1a", 0, 0, 0], ["Mn", "3j", 0.5348, 0.4652, 0], ["Mn", "3k", 0.2015, 0.7985, 0.5], ["P", "1c", "1/3", "2/3", 0], ["P", "3k", 0.8228, 0.1772, 0.5]], "relaxed_in": "r²SCAN", "before_relaxation": {"source": "a calculated one, made by putting other elements into a structure from the Materials Project or the Crystallography Open Database and relaxing it with the learned potential PET-OMat", "space_group": "P-6m2", "cell": {"a": 6.88, "c": 3.231}, "sites": [["Li", "1a", 0, 0, 0], ["Mn", "3j", 0.5366, 0.4634, 0], ["Mn", "3k", 0.201, 0.799, 0.5], ["P", "1c", "1/3", "2/3", 0], ["P", "3k", 0.8241, 0.1759, 0.5]]}}, "values": {"formation_energy_eV_per_atom": -0.57, "energy_above_hull_meV_per_atom": 43, "cohesive_energy_eV_per_atom": 3.71, "band_gap_eV": 0.0, "states_at_fermi_level_per_eV_per_atom": 0.42, "unenhanced_sommerfeld_coefficient_mJ_per_K2_per_mol_of_atoms": 0.99, "density_g_per_cm3": 5.52, "volume_Å3_per_atom": 12.59, "magnetic_order": "antiferromagnetic", "kind_of_order_is_decided_in_this_method": false, "net_moment_μB_per_formula_unit": 0.0, "dimensions_of_bonding": 3, "is_polar": false, "nearest_neighbours_Å": {"Mn–P": 2.28, "Li–P": 2.7}, "neighbours": {"Li": "6 P at 2.70 Å and 6 Mn at 2.94 Å [LiP₆ trigonal prism]", "Mn1": "5 P (4 at 2.41 and 1 at 2.42 Å) and 6 Mn (4 at 2.70 and 2 at 2.74 Å)", "Mn2": "4 P (2 at 2.28 and 2 at 2.30 Å), 6 Mn (4 at 2.70 and 2 at 2.74 Å) and 2 Li at 2.94 Å [MnP₄ tetrahedron, angles 93 to 114°]", "P1": "9 Mn (6 at 2.30 and 3 at 2.42 Å)", "P2": "6 Mn (2 at 2.28 and 4 at 2.41 Å) and 2 Li at 2.70 Å"}, "shortest_distances_of_other_pairs_Å": {"Li–Li": 3.34}, "lowest_mixture_of_other_formulas": [{"formula": "Mn2P", "space_group": "Pnma", "share_of_atoms": 0.545, "formation_energy_eV_per_atom": -0.553, "structure_is_by_analogy": true}, {"formula": "LiMnP", "space_group": "P4/nmm", "share_of_atoms": 0.273, "formation_energy_eV_per_atom": -0.771, "structure_is_from": "the Materials Project"}, {"formula": "MnP", "space_group": "Pnma", "share_of_atoms": 0.182, "formation_energy_eV_per_atom": -0.558, "structure_is_from": "the Materials Project"}], "energy_above_that_mixture_meV_per_atom": 43}, "notes_on_the_results": {"notes": ["Through its 6 P, Li shares faces with 2 Li, edges with 12 Mn, and corners with 12 Mn. Through its 5 P, Mn1 shares edges with 2 Li and 8 Mn, and corners with 4 Li and 12 Mn (Mn–P–Mn 120 to 134°). Through its 4 P, Mn2 shares edges with 2 Li and 6 Mn, and corners with 14 Mn (Mn–P–Mn 93 to 140°).", "The Mn₂P in the mixture lies 18 meV per atom below a measured form, which is in space group P-62m (COD 1539073).", "The relaxed crystal is itself among the listed phases, one built by analogy.", "The magnetic order is undecided, since the lowest states are too close to rank with confidence.", "In its magnetic order, a distortion shifts atoms by up to 0.03 Å, which is averaged out in the structure that is given."]}, "run_times": {"relaxation_and_ground_state": ["The learned potential PET-OMat, first guess at the structure, which DFT may not use (11 atoms): 12 s on 4 vCPUs (Intel Xeon).", "r²SCAN single point, 18 runs (11 atoms): from 13 s (275 k-points, light settings) to 53 s (735 k-points, spin-polarised) on 4 vCPUs (Intel Xeon), summing to 9.2 min.", "r²SCAN single point, 14 runs (spin-polarised): from 8 s (22 atoms, 5×5×5 k-mesh, light settings) to 65 s (11 atoms, 960 k-points) on 16 vCPUs (Intel Xeon), summing to 6.3 min.", "r²SCAN relaxation, 8 runs (spin-polarised): from 22 s (22 atoms, 128 k-points, 2 steps) to 2.6 min (22 atoms, 144 k-points, 8 steps) on 16 vCPUs, summing to 7.8 min.", "r²SCAN single point with band energies (22 atoms, 480 k-points, bands at 167 k-points, spin-polarised): 2.1 min on 16 vCPUs (Intel Xeon).", "Together these used 5.0 vCPU-hours."]}}